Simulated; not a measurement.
{"formula": "C8H4Cl2S8", "space_group": "C2/m", "property": "electric field gradients and quadrupole couplings", "method": {"name": "r²SCAN+rVV10", "program": "dft", "known_error": "In our tests on 74 crystals, 83 quadrupole couplings of various elements lay typically 10% from the measured ones, and within 25% four times in five, though small ones can be far off."}, "notes": ["The gradients are for atoms at rest. Vzz is the tensor's principal value of largest size. A coupling is the size of eQVzz/h, for the isotope's tabulated quadrupole moment Q (Stone, IAEA, INDC(NDS)-0833, 2021). A site's number counts its element's sites in the structure's order.", "Our tests had no ²H. Where water or a CH₃, NH₃ or NH₄ group turns, a measured coupling is an average, and can be far smaller."], "caution": "Some of these results are doubtful; see the notes after them.", "structure": {"cell": {"a": 14.411, "b": 8.146, "c": 11.862, "beta": 103.87}, "sites": [["C", "4i", 0.0248, 0, 0.3065], ["C", "4i", 0.0846, 0, 0.4178], ["C", "4i", 0.1846, 0, 0.09], ["C", "4i", 0.3319, 0, 0.778], ["C", "8j", 0.076, 0.0852, 0.8898], ["C", "8j", 0.1945, 0.0849, 0.6072], ["H", "4i", 0.1659, 0, 0.1739], ["H", "4i", 0.263, 0, 0.1059], ["H", "4i", 0.3539, 0, 0.8728], ["H", "4i", 0.396, 0, 0.7442], ["S", "8j", 0.0133, 0.1813, 0.7661], ["S", "8j", 0.1381, 0.1862, 1.0116], ["S", "8j", 0.1235, 0.1813, 0.4894], ["S", "8j", 0.2373, 0.3159, 0.2721], ["Cl", "4i", 0.3265, 0, 0.3909], ["Cl", "4i", 0.427, 0, 0.1127]], "relaxed_in": "r²SCAN+rVV10", "starting_structure": "a measured one from the Crystallography Open Database"}, "values": {"sites": {"C1": {"Vzz_1e21_V_per_m2": 1.23, "asymmetry": 0.95}, "C2": {"Vzz_1e21_V_per_m2": -1.22, "asymmetry": 0.63}, "C3": {"Vzz_1e21_V_per_m2": 3.37, "asymmetry": 0.8}, "C4": {"Vzz_1e21_V_per_m2": 3.18, "asymmetry": 0.8}, "C5": {"Vzz_1e21_V_per_m2": -0.91, "asymmetry": 0.57}, "C6": {"Vzz_1e21_V_per_m2": -0.93, "asymmetry": 0.78}, "H1": {"Vzz_1e21_V_per_m2": 2.69, "asymmetry": 0.07, "isotope": "2H", "quadrupole_coupling_size_MHz": 0.186, "highest_NQR_line_MHz": 0.143}, "H2": {"Vzz_1e21_V_per_m2": 2.34, "asymmetry": 0.06, "isotope": "2H", "quadrupole_coupling_size_MHz": 0.162, "highest_NQR_line_MHz": 0.124}, "H3": {"Vzz_1e21_V_per_m2": 2.57, "asymmetry": 0.06, "isotope": "2H", "quadrupole_coupling_size_MHz": 0.178, "highest_NQR_line_MHz": 0.136}, "H4": {"Vzz_1e21_V_per_m2": 2.66, "asymmetry": 0.07, "isotope": "2H", "quadrupole_coupling_size_MHz": 0.184, "highest_NQR_line_MHz": 0.141}, "S1": {"Vzz_1e21_V_per_m2": 17.4, "asymmetry": 0.67, "isotope": "33S", "quadrupole_coupling_size_MHz": 29.2, "highest_NQR_line_MHz": 15.6}, "S2": {"Vzz_1e21_V_per_m2": -20.9, "asymmetry": 0.92, "isotope": "33S", "quadrupole_coupling_size_MHz": 35.1, "highest_NQR_line_MHz": 19.9}, "S3": {"Vzz_1e21_V_per_m2": 17.2, "asymmetry": 0.64, "isotope": "33S", "quadrupole_coupling_size_MHz": 28.8, "highest_NQR_line_MHz": 15.4}, "S4": {"Vzz_1e21_V_per_m2": -22.9, "asymmetry": 0.81, "isotope": "33S", "quadrupole_coupling_size_MHz": 38.4, "highest_NQR_line_MHz": 21.2}, "Cl1": {"Vzz_1e21_V_per_m2": 6.04, "asymmetry": 0.36, "Vzz_axis": "along b", "isotope": "35Cl", "quadrupole_coupling_size_MHz": 11.9, "highest_NQR_line_MHz": 6.09}, "Cl2": {"Vzz_1e21_V_per_m2": 5.82, "asymmetry": 0.59, "Vzz_axis": "along b", "isotope": "35Cl", "quadrupole_coupling_size_MHz": 11.5, "highest_NQR_line_MHz": 6.07}}}, "ground_state": {"method": "r²SCAN+rVV10", "program": "dft", "energy_above_hull_meV_per_atom": 257, "magnetic_order": "none"}, "notes_on_the_results": {"notes": ["By Löwdin's projections, Cl1's p orbital along the axis of Vzz holds 1.81 electrons, and the two across it 1.93 each on average; Cl2's p orbital along the axis of Vzz holds 1.82 electrons, and the two across it 1.90 each on average. These counts move charge from anions to cations, so they compare only between sites with like neighbours, and to about 0.03 electron. In our tests an imbalance of under 0.2 electron followed the gradient poorly.", "At C1, C2, C3, C4, C5, C6, H1, H2, H3, H4, S1, S2, S3 and S4, a coarser mesh of k-points may change the gradient by up to a quarter, or by 0.04 × 10²¹ V/m² where it is small.", "Where the asymmetry is near 1, Vzz's sign and axis say little.", "The remaining notes are on the crystal's structure and ground state.", "The crystal's relaxation moved far from the starting structure.", "Its volume ends 9% smaller and its cell's b ends 8% shorter than in the measured structure from which it began. The calculation leaves out thermal and zero-point expansion.", "The ground state's Fermi level lies about 0.9 eV below a gap of about 1.2 eV, with 4 holes between them for every 44 atoms."]}, "run_times": {"this_property": ["r²SCAN+rVV10 single point with electric field gradients, 2 runs (44 atoms): 31 s (75 k-points) and 56 s (192 k-points) on 16 vCPUs (Intel Xeon).", "r²SCAN+rVV10 single point (44 atoms, 144 k-points): 70 s on 16 vCPUs (Intel Xeon).", "Together these used 42 vCPU-minutes."]}}